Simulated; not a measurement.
{"material": "amorphous Ga₂O₃ on GaN", "family": "amorphous insulators on GaN and silicon carbide", "design": {"channel": "GaN", "host": "Ga", "guest": null, "share": 0.1, "nitrogen": 0}, "what": "one cell of amorphous Ga₂O₃", "formula": "Ga50O75", "method": "Quenched from the melt with the learned potential PET-MAD, which also gave the vibrations, and relaxed with its cell in r²SCAN (our DFT code). The gap with vibrations is from one snapshot, so its difference from the gap at rest is noisy. A gap is at Γ. It passes over one filled level for every 20 anions, and up to as many empty ones that are spread over fewer than ten atoms. The optical permittivity is from r²SCAN in VASP.", "check_against_measurements": {"summary": "Barriers for holes were compared with 18 photoemission values from three groups, mostly of simple oxides on GaN. A change of insulator within one group's values was 0.63 eV off, against 1.03 eV for predicting no change, but among the metal oxides alone it was hardly better than predicting no change. Barriers for electrons failed the same check (1.6 eV off, no better than no change), and oxynitrides, the interface's own dipole and the other properties are unchecked.", "properties": {"barrier for holes": {"bar": "missed, with an error in a change of 0.63 eV, where 0.5 was allowed and predicting no change gives 1.03", "least_change_taken_as_resolved": "0.65 eV"}}, "failed": {"barrier for electrons": "an error in a change of 1.63 eV, against a bar of 0.50 and 1.60 for predicting no change"}}, "caveats": ["The hybrid's gaps of these glasses can miss those of real films by about 2 eV either way. Silica's is 9.9 eV against a measured 8.9 (Afanas'ev and Stesmans, 2000), and MgO's barriers on GaN are 2.3 eV for holes and 0.1 for electrons, against a measured 1.2 and 2.8 (Supardan and colleagues, 2019)."], "caution": "Some of these results are doubtful; see the notes after them.", "quench_ps": 15.3, "partly_crystallised": false, "density_g_cm3": 5.194, "optical_permittivity_zz": 3.503, "gap_ev": {"r2scan": 2.561, "hse06": 3.707, "dielectric_dependent_pbe0": 4.799, "dielectric_dependent_pbe0_with_vibrations": 4.644}, "cations": {"Ga": {"anions_around": 4.56, "median_bond_angstrom": 1.89}}, "largest_force_left_ev_angstrom": 0.036, "structure_from_learned_potential": {"lattice_angstrom": [[11.429, 0.0, 0.0], [0.0, 11.429, 0.0], [0.0, 0.0, 11.429]], "sites_fractional": [["Ga", 0.4637, 0.7127, 0.9827], ["O", 0.3815, 0.3794, 0.695], ["O", 0.6426, 0.1076, 0.4826], ["O", 0.1326, 0.9288, 0.1805], ["O", 0.2956, 0.8648, 0.292], ["O", 0.2339, 0.7097, 0.0836], ["O", 0.0607, 0.2298, 0.2218], ["Ga", 0.7862, 0.7903, 0.3386], ["O", 0.4799, 0.0155, 0.279], ["O", 0.6665, 0.2452, 0.7886], ["O", 0.1729, 0.006, 0.7317], ["O", 0.4927, 0.3247, 0.2411], ["O", 0.9609, 0.005, 0.8449], ["O", 0.5267, 0.9295, 0.8219], ["Ga", 0.9509, 0.7528, 0.1427], ["O", 0.1264, 0.0412, 0.3852], ["Ga", 0.0725, 0.5586, 0.665], ["Ga", 0.2808, 0.1362, 0.999], ["Ga", 0.6381, 0.5139, 0.9842], ["Ga", 0.7355, 0.3652, 0.7144], ["O", 0.3148, 0.1628, 0.2531], ["Ga", 0.0113, 0.1526, 0.3564], ["Ga", 0.8578, 0.5943, 0.8448], ["Ga", 0.2342, 0.7764, 0.5811], ["Ga", 0.4801, 0.1624, 0.1962], ["Ga", 0.6885, 0.2367, 0.9524], ["Ga", 0.9112, 0.4944, 0.1234], ["O", 0.2241, 0.623, 0.6385], ["O", 0.264, 0.2829, 0.0674], ["Ga", 0.7613, 0.5115, 0.359], ["Ga", 0.9051, 0.9956, 0.6929], ["Ga", 0.6141, 0.0834, 0.7687], ["O", 0.6383, 0.0871, 0.929], ["O", 0.9951, 0.0854, 0.5934], ["Ga", 0.5153, 0.5895, 0.213], ["Ga", 0.4165, 0.3608, 0.3757], ["Ga", 0.6955, 0.963, 0.5359], ["O", 0.7736, 0.645, 0.7003], ["O", 0.9655, 0.8681, 0.0347], ["O", 0.8069, 0.8575, 0.4974], ["Ga", 0.7317, 0.7813, 0.0193], ["O", 0.6415, 0.4465, 0.6085], ["Ga", 0.0271, 0.0052, 0.0825], ["O", 0.6497, 0.9126, 0.075], ["Ga", 0.2715, 0.8671, 0.1071], ["O", 0.8227, 0.28, 0.5973], ["Ga", 0.5635, 0.8906, 0.2149], ["O", 0.629, 0.3561, 0.0407], ["O", 0.498, 0.6694, 0.6753], ["O", 0.5436, 0.9214, 0.5694], ["Ga", 0.1769, 0.3277, 0.5097], ["Ga", 0.3777, 0.5885, 0.588], ["O", 0.3346, 0.0261, 0.4939], ["Ga", 0.8592, 0.7335, 0.5944], ["Ga", 0.5269, 0.9796, 0.982], ["O", 0.2552, 0.3608, 0.3748], ["O", 0.8502, 0.2301, 0.9661], ["O", 0.444, 0.4845, 0.4846], ["O", 0.9005, 0.0815, 0.1521], ["Ga", 0.0955, 0.1088, 0.8336], ["O", 0.4914, 0.5671, 0.0568], ["O", 0.0226, 0.6151, 0.1129], ["Ga", 0.2115, 0.2923, 0.2247], ["Ga", 0.9824, 0.2547, 0.6162], ["O", 0.9142, 0.5273, 0.2996], ["O", 0.0178, 0.2401, 0.7755], ["O", 0.79, 0.7382, 0.1687], ["O", 0.7428, 0.0177, 0.6841], ["Ga", 0.1181, 0.8694, 0.3411], ["Ga", 0.5021, 0.3687, 0.5949], ["O", 0.4399, 0.8496, 0.0822], ["O", 0.6545, 0.1705, 0.1933], ["O", 0.5371, 0.7439, 0.2836], ["O", 0.8052, 0.537, 0.9992], ["O", 0.0157, 0.3789, 0.016], ["Ga", 0.7528, 0.2275, 0.4618], ["O", 0.9347, 0.8364, 0.6958], ["O", 0.7658, 0.655, 0.4301], ["Ga", 0.2048, 0.6639, 0.9221], ["O", 0.3624, 0.5962, 0.2698], ["Ga", 0.6273, 0.584, 0.7083], ["O", 0.6531, 0.5133, 0.2334], ["O", 0.2212, 0.5104, 0.9052], ["Ga", 0.2534, 0.8932, 0.8264], ["O", 0.0978, 0.1225, 0.0008], ["O", 0.8426, 0.7492, 0.9061], ["O", 0.222, 0.2001, 0.5981], ["Ga", 0.9374, 0.2419, 0.1094], ["O", 0.4686, 0.2531, 0.4866], ["Ga", 0.4835, 0.837, 0.6944], ["O", 0.7101, 0.3567, 0.3775], ["O", 0.8374, 0.3545, 0.1731], ["Ga", 0.3331, 0.2271, 0.7182], ["O", 0.6187, 0.6985, 0.9401], ["O", 0.4378, 0.1054, 0.0475], ["Ga", 0.7669, 0.0663, 0.243], ["O", 0.3648, 0.7259, 0.4973], ["O", 0.1289, 0.7936, 0.8622], ["O", 0.9592, 0.7951, 0.3107], ["O", 0.7049, 0.9283, 0.3026], ["O", 0.8502, 0.1308, 0.3714], ["O", 0.2537, 0.1896, 0.849], ["O", 0.1798, 0.4517, 0.1735], ["O", 0.0126, 0.6072, 0.8016], ["Ga", 0.2014, 0.6043, 0.2033], ["Ga", 0.9981, 0.6367, 0.3811], ["O", 0.2678, 0.9665, 0.9726], ["Ga", 0.3839, 0.739, 0.3444], ["Ga", 0.9399, 0.3321, 0.8797], ["O", 0.6328, 0.4817, 0.828], ["Ga", 0.972, 0.8377, 0.8622], ["O", 0.3477, 0.7385, 0.8797], ["O", 0.0323, 0.2726, 0.4593], ["O", 0.9857, 0.639, 0.5419], ["Ga", 0.1803, 0.4101, 0.0144], ["O", 0.1476, 0.6814, 0.3367], ["O", 0.4728, 0.1346, 0.6912], ["Ga", 0.6671, 0.3411, 0.2051], ["Ga", 0.4801, 0.0878, 0.5337], ["Ga", 0.318, 0.0264, 0.3359], ["O", 0.1329, 0.8696, 0.5094], ["O", 0.8634, 0.4324, 0.7841], ["Ga", 0.1641, 0.0378, 0.5642], ["O", 0.3253, 0.8553, 0.6866], ["O", 0.0892, 0.4082, 0.6184]]}, "structure_after_r2scan": {"lattice_angstrom": [[11.234, 0.035, 0.128], [0.035, 11.385, -0.109], [0.128, -0.109, 11.716]], "sites_fractional": [["Ga", 0.4663, 0.7146, 0.997], ["O", 0.3772, 0.3779, 0.7053], ["O", 0.6427, 0.1124, 0.4883], ["O", 0.1042, 0.8899, 0.1581], ["O", 0.2864, 0.8705, 0.2822], ["O", 0.2575, 0.7017, 0.0828], ["O", 0.0591, 0.2419, 0.2237], ["Ga", 0.782, 0.7911, 0.3361], ["O", 0.4751, 0.0192, 0.2815], ["O", 0.6649, 0.2519, 0.7934], ["O", 0.1798, 0.0022, 0.74], ["O", 0.4924, 0.3291, 0.2434], ["O", 0.9655, 0.982, 0.8451], ["O", 0.5245, 0.9327, 0.824], ["Ga", 0.9654, 0.7631, 0.1539], ["O", 0.1259, 0.0339, 0.3532], ["Ga", 0.0672, 0.5596, 0.6554], ["Ga", 0.2807, 0.132, 0.9995], ["Ga", 0.6463, 0.5258, 0.9964], ["Ga", 0.7453, 0.3566, 0.7099], ["O", 0.3138, 0.1712, 0.2602], ["Ga", 0.0126, 0.1524, 0.3461], ["Ga", 0.8364, 0.5883, 0.8375], ["Ga", 0.231, 0.7811, 0.5777], ["Ga", 0.4777, 0.1641, 0.1986], ["Ga", 0.6894, 0.2414, 0.9521], ["Ga", 0.9177, 0.4988, 0.1224], ["O", 0.2213, 0.6251, 0.6261], ["O", 0.2637, 0.2766, 0.07], ["Ga", 0.7637, 0.5121, 0.3519], ["Ga", 0.9066, 0.9891, 0.6989], ["Ga", 0.6109, 0.0867, 0.7715], ["O", 0.6372, 0.0919, 0.9269], ["O", 0.0014, 0.077, 0.6009], ["Ga", 0.5138, 0.5903, 0.209], ["Ga", 0.4179, 0.3639, 0.3785], ["Ga", 0.6964, 0.9697, 0.541], ["O", 0.7722, 0.6415, 0.6808], ["O", 0.9166, 0.8641, 0.0426], ["O", 0.8002, 0.8586, 0.4928], ["Ga", 0.7569, 0.7965, 0.03], ["O", 0.6361, 0.4359, 0.6228], ["Ga", 0.0065, 0.9925, 0.0651], ["O", 0.6562, 0.9258, 0.0808], ["Ga", 0.2671, 0.8652, 0.1055], ["O", 0.8271, 0.2746, 0.5926], ["Ga", 0.5627, 0.8955, 0.2131], ["O", 0.6305, 0.3633, 0.0397], ["O", 0.4987, 0.6723, 0.6686], ["O", 0.5415, 0.9274, 0.5754], ["Ga", 0.1807, 0.3243, 0.5117], ["Ga", 0.381, 0.6019, 0.5761], ["O", 0.3287, 0.0289, 0.4927], ["Ga", 0.8532, 0.73, 0.5781], ["Ga", 0.5326, 0.9807, 0.9855], ["O", 0.2533, 0.3685, 0.3792], ["O", 0.8524, 0.2298, 0.9671], ["O", 0.4462, 0.4828, 0.4914], ["O", 0.9017, 0.0854, 0.1537], ["Ga", 0.0901, 0.101, 0.8394], ["O", 0.4822, 0.5617, 0.058], ["O", 0.0352, 0.621, 0.1203], ["Ga", 0.213, 0.299, 0.2272], ["Ga", 0.9883, 0.2459, 0.619], ["O", 0.921, 0.5245, 0.2958], ["O", 0.0135, 0.2305, 0.7777], ["O", 0.798, 0.7333, 0.1794], ["O", 0.744, 0.0209, 0.6869], ["Ga", 0.1138, 0.8685, 0.3406], ["Ga", 0.4928, 0.3649, 0.5991], ["O", 0.4405, 0.8585, 0.083], ["O", 0.6531, 0.1736, 0.1926], ["O", 0.5318, 0.7482, 0.2751], ["O", 0.8186, 0.5356, 0.0011], ["O", 0.0205, 0.3774, 0.0158], ["Ga", 0.7537, 0.2315, 0.4578], ["O", 0.9386, 0.8314, 0.6761], ["O", 0.7649, 0.655, 0.4258], ["Ga", 0.2202, 0.6587, 0.9271], ["O", 0.3622, 0.5939, 0.275], ["Ga", 0.6259, 0.5822, 0.7015], ["O", 0.6545, 0.5151, 0.2308], ["O", 0.214, 0.5052, 0.9039], ["Ga", 0.2554, 0.8862, 0.8318], ["O", 0.0871, 0.1156, 0.0028], ["O", 0.8292, 0.7478, 0.8872], ["O", 0.2205, 0.2004, 0.6076], ["Ga", 0.9421, 0.2424, 0.107], ["O", 0.4606, 0.2535, 0.4875], ["Ga", 0.4849, 0.8406, 0.6971], ["O", 0.7096, 0.3601, 0.3776], ["O", 0.8386, 0.3575, 0.1703], ["Ga", 0.328, 0.228, 0.7276], ["O", 0.6289, 0.7023, 0.9902], ["O", 0.4367, 0.1046, 0.053], ["Ga", 0.7647, 0.0674, 0.241], ["O", 0.3655, 0.7369, 0.4894], ["O", 0.1312, 0.7861, 0.8775], ["O", 0.9595, 0.7953, 0.3218], ["O", 0.7031, 0.9314, 0.3014], ["O", 0.8497, 0.1318, 0.3674], ["O", 0.2493, 0.1882, 0.8564], ["O", 0.1881, 0.4521, 0.1705], ["O", 0.9972, 0.6223, 0.7839], ["Ga", 0.2032, 0.6057, 0.2004], ["Ga", 0.0009, 0.6359, 0.3767], ["O", 0.265, 0.9638, 0.9749], ["Ga", 0.376, 0.7439, 0.3377], ["Ga", 0.9428, 0.3325, 0.8825], ["O", 0.6632, 0.5202, 0.8379], ["Ga", 0.9738, 0.7986, 0.8295], ["O", 0.3611, 0.7371, 0.8825], ["O", 0.0414, 0.2556, 0.4635], ["O", 0.9868, 0.6347, 0.5323], ["Ga", 0.1876, 0.4056, 0.0154], ["O", 0.1526, 0.6855, 0.3345], ["O", 0.4715, 0.1377, 0.6917], ["Ga", 0.6676, 0.3437, 0.2008], ["Ga", 0.4762, 0.0903, 0.5357], ["Ga", 0.3083, 0.0327, 0.3374], ["O", 0.1364, 0.8804, 0.5075], ["O", 0.8709, 0.4269, 0.7812], ["Ga", 0.1703, 0.036, 0.5806], ["O", 0.323, 0.8449, 0.6906], ["O", 0.0853, 0.4046, 0.6187]]}, "notes_on_the_results": {"known_limit": "Against 12 measured cases on GaN and SiC, ten of this method's conduction edges were within about 0.8 eV, as often high as low. MgO's was about 3 eV too low, and that of an oxide of Al and Ti 1.5 eV too high. So a change in the barrier for electrons between insulators was no better than predicting none. "}, "run_times": ["r²SCAN and HSE06 on the channel's crystal in our DFT code (4 atoms): 11 s on 16 vCPUs (Intel Xeon).", "melt, quench and vibrations of the glass with PET-MAD, 6 runs (125 atoms): 2,142 to 2,286 s each on 4 vCPUs (AMD EPYC).", "r²SCAN relaxation of the glass in our DFT code, 6 runs (125 atoms): 135 to 645 s each on 16 vCPUs (AMD EPYC, Intel Xeon).", "levels of the glass in our DFT code, once with HSE06 and twice with dielectric-dependent PBE0, 6 runs (125 atoms): 434 to 827 s each on 16 vCPUs (AMD EPYC).", "melt and quench of the insulator on the channel with PET-MAD, 10 runs (307 atoms): 1,399 to 2,267 s each on 16 vCPUs (AMD EPYC).", "r²SCAN relaxation of the stack in our DFT code, 10 runs (397 atoms): 241 to 685 s each on 16 vCPUs (AMD EPYC, Intel Xeon)."]}